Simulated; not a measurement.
{"formula": "SrLa2Se4", "space_group": "Pnma", "property": "band gap", "method": {"name": "HSE06, without phonons or spin–orbit coupling, but for the values that name the coupling", "program": "dft", "known_error": "In our tests on 150 semiconductors to which it gave 1 to 4 eV, HSE06 missed the measured gap by 0.3 eV on average, and was up to about 1 eV too narrow in ionic ones."}, "notes": ["In our tests on 16 gaps under 4 eV, HSE06 with the coupling was 0.2 eV narrower than measured on average, and it can be 1 eV narrower in an ionic crystal."], "caution": "The crystal's structure or ground state is in some doubt; see the notes after the results.", "values": {"band_gap_eV": 2.22, "gap_type": "direct", "valence_top_at": "Γ", "conduction_bottom_at": "Γ", "least_direct_gap_eV": 2.22, "band_gap_with_spin_orbit_eV": 2.15}, "structure": {"cell": {"a": 12.25, "b": 4.391, "c": 15.452}, "sites": [["Sr", "4c", 0.2348, 0.25, 0.1583], ["La", "4c", 0.393, 0.25, 0.3993], ["La", "4c", 0.4384, 0.25, 0.8915], ["Se", "4c", 0.1577, 0.25, 0.5111], ["Se", "4c", 0.2283, 0.25, 0.8039], ["Se", "4c", 0.4361, 0.25, 0.5893], ["Se", "4c", 0.4902, 0.25, 0.2168]], "relaxed_in": "r²SCAN+rVV10", "starting_structure": "a guess, made by putting other elements into another crystal's structure, and relaxing or resizing it with learned potentials"}, "ground_state": {"method": "r²SCAN+rVV10", "program": "dft", "energy_above_hull_meV_per_atom": 55, "band_gap_eV": 1.85, "magnetic_order": "none"}, "notes_on_the_results": {"notes": ["The gap with spin–orbit coupling is HSE06's, less the 0.07 eV that the coupling takes from the gap in r²SCAN on this structure.", "The remaining notes are on the crystal's structure and ground state.", "The crystal lies 55 meV per atom above another structure of this formula, one from the Materials Project in space group I-42d."]}, "run_times": {"this_property": ["HSE06 single point with band energies (28 atoms, 10 k-points, bands at 6 k-points): 55 s on 32 vCPUs (Intel Xeon).", "r²SCAN single point (28 atoms, 12 k-points): 30 s on 4 vCPUs (Intel Xeon).", "r²SCAN single point (28 atoms, 60 k-points): 30 s on 16 vCPUs (Intel Xeon).", "r²SCAN single point with band energies (28 atoms, 12 k-points, bands at 36 k-points): 14 s on 16 vCPUs (AMD EPYC).", "r²SCAN single point with band energies (28 atoms, 12 k-points, bands at 4 k-points): 49 s on 4 vCPUs (Intel Xeon).", "r²SCAN+SOC single point with band energies (28 atoms, 12 k-points, with a search for the band edges over many further k-points): 86 s on 16 vCPUs (Intel Xeon).", "Together these used 69 vCPU-minutes.", "Of these, the runs added for a study of the band edges with spin–orbit coupling (methods run: r²SCAN, r²SCAN+SOC) used 40 vCPU-minutes.", "A calculation may also rest on runs that weren't added for it."]}}